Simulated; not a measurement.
{"formula": "NaAlH4", "space_group": "I4_1/a", "property": "effective masses", "method": {"name": "r²SCAN without spin–orbit coupling or phonons, as the bare bands' conductivity masses, averaged over each edge's carriers at 300 K", "program": "The DFT code and BoltzTraP2 26.3.1", "known_error": "We have no test on bands as narrow as its holes', whose masses depend strongly on the functional, and whose real carriers often hop as small polarons, while in our tests the electrons' masses of 12 semiconductors were 8% off HSE06's."}, "notes": ["A carrier's mass is the harmonic mean over directions.", "The distance to the next band is the least at one k-point, among the states within 0.1 eV of the edge.", "Coordinates of k are in the reciprocal axes of the conventional cell.", "The remaining notes are on the crystal's structure and ground state.", "The gap in r²SCAN is typically 20 to 30% too narrow, by our tests."], "caution": "The crystal's structure or ground state is in some doubt; see the notes after the results.", "values": {"electron_mass_mₑ": 0.61, "electron_masses_by_direction_mₑ": {"in the ab plane": 0.52, "along c": 0.91}, "electron_density_of_states_mass_mₑ": 0.94, "effective_density_of_conduction_states_at_300_K_per_cm3": 2.3e+19, "conduction_bottom_at": "near k = (0, 0, 0.34)", "distance_to_the_next_conduction_band_eV": 0.11, "hole_mass_mₑ": 3.1, "hole_masses_by_direction_mₑ": {"in the ab plane": 2.6, "along c": 4.8}, "hole_density_of_states_mass_mₑ": 9.0, "effective_density_of_valence_states_at_300_K_per_cm3": 6.8e+20, "valence_top_at": "near k = (0.23, 0.07, 0.01)", "distance_to_the_next_valence_band_eV": 0.0}, "structure": {"origin_choice": 2, "cell": {"a": 4.957, "c": 11.052}, "sites": [["Na", "4a", 0, 0.25, 0.125], ["Al", "4b", 0, 0.25, 0.625], ["H", "16f", 0.1403, 0.013, 0.7055]], "relaxed_in": "r²SCAN", "starting_structure": "a measured one from the Crystallography Open Database"}, "ground_state": {"method": "r²SCAN", "program": "dft", "energy_above_hull_meV_per_atom": 0, "magnetic_order": "none"}, "notes_on_the_results": {"notes": ["The remaining notes are on the crystal's structure and ground state.", "Its volume ends 5% smaller than in the measured structure from which it began, which is beyond the usual error.", "Only estimates put some other structures of this formula higher, so one may still be lower. They rest partly on a stored DFT result in the DFT code's r²SCAN, and partly on structures that a learned potential relaxed, and DFT didn't."]}, "run_times": {"this_property": ["r²SCAN single point with band energies, 3 runs (12 atoms, 75 k-points): from 4 s (bands at 2 k-points) to 5 s (bands at 24 k-points) on 4 vCPUs (AMD EPYC), summing to 14 s.", "r²SCAN single point with band energies, 4 runs (12 atoms, 75 k-points): from 4 s to 6 s (both of those: bands at 320 k-points) on 16 vCPUs (AMD EPYC), summing to 22 s.", "BoltzTraP2, band interpolation and Boltzmann transport (12 atoms, 6 bands, 609 irreducible k-points): 29 s on 4 vCPUs (AMD EPYC).", "Together these used 8.7 vCPU-minutes."]}}